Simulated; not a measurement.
{"formula": "Nb3V2Ru", "space_group": "Cmmm", "property": "relaxed structure and formation energy", "method": {"name": "r²SCAN", "program": "dft", "known_error": "On magnetic metals in our tests, it missed measured formation enthalpies by 0.08 eV per atom and volumes by 2% on average. Its competing phases and elements may have used any of our builds. Put on one zero, their energies agreed within 0.13 meV per atom in nine of ten, but about one magnetic run in fifty ended in another state."}, "notes": ["A learned potential took the relaxation's first steps, and DFT finished it. No distortion of lower symmetry was looked for, except any that an order of spins or orbitals brings, so the crystal may be unstable against one.", "The hull is built from a list of measured and predicted phases of these elements, in the same method. Most of those were relaxed by a learned potential and then loosely by DFT, which in a few left the potential's cell as it was.", "In our tests the cohesive energies of 22 transition metals missed by 0.4 eV per atom on average, and a compound carries its elements' errors in proportion.", "The states at the Fermi level are averaged over about 0.1 eV.", "A label such as Nb1 counts that element's sites, in the structure's order.", "The formation energy is relative to bcc Nb, bcc V and hcp Ru.", "Our list of phases has no other structure of this formula, so none was compared."], "caution": "Some of these results are doubtful; see the notes after them.", "structure": {"cell": {"a": 4.46, "b": 13.391, "c": 3.152}, "sites": [["Nb", "2a", 0, 0, 0], ["Nb", "4i", 0, 0.3331, 0], ["V", "4j", 0, 0.167, 0.5], ["Ru", "2c", 0.5, 0, 0.5]], "relaxed_in": "r²SCAN", "before_relaxation": {"source": "a calculated one from the Alexandria database", "space_group": "Cmmm", "cell": {"a": 4.496, "b": 13.425, "c": 3.163}, "sites": [["Nb", "2a", 0, 0, 0], ["Nb", "4i", 0, 0.3325, 0], ["V", "4j", 0, 0.1665, 0.5], ["Ru", "2c", 0.5, 0, 0.5]]}}, "values": {"formation_energy_eV_per_atom": -0.165, "energy_above_hull_meV_per_atom": 58, "cohesive_energy_eV_per_atom": 5.99, "band_gap_eV": 0.0, "states_at_fermi_level_per_eV_per_atom": 0.87, "unenhanced_sommerfeld_coefficient_mJ_per_K2_per_mol_of_atoms": 2.05, "density_g_per_cm3": 8.5, "volume_Å3_per_atom": 15.69, "magnetic_order": "antiferromagnetic", "kind_of_order_is_decided_in_this_method": true, "net_moment_μB_per_formula_unit": 0.0, "dimensions_of_bonding": 3, "is_polar": false, "nearest_neighbours_Å": {"Nb–Ru": 2.73, "Nb–V": 2.73}, "neighbours": {"Nb1": "4 Ru at 2.73 Å, 4 V at 2.74 Å and 6 Nb (2 at 3.15 and 4 at 3.16 Å)", "Nb2": "6 V at 2.73 Å, 2 Ru at 2.73 Å and 6 Nb (4 at 3.15 and 2 at 3.16 Å)", "V": "8 Nb (6 at 2.73 and 2 at 2.74 Å), 4 V at 3.15 Å and 2 Ru at 3.16 Å", "Ru": "8 Nb at 2.73 Å, 2 Ru at 3.15 Å and 4 V at 3.16 Å"}, "lowest_mixture_of_other_formulas": [{"formula": "Nb2V3Ru", "space_group": "R-3m", "share_of_atoms": 0.667, "formation_energy_eV_per_atom": -0.246, "structure_is_by_analogy": true}, {"formula": "Nb7Ru", "space_group": "I4/mmm", "share_of_atoms": 0.222, "formation_energy_eV_per_atom": -0.143, "structure_is_from": "Alexandria"}, {"formula": "Nb3Ru", "space_group": "P4/mmm", "share_of_atoms": 0.111, "formation_energy_eV_per_atom": -0.247, "structure_is_from": "OQMD"}], "energy_above_that_mixture_meV_per_atom": 58}, "notes_on_the_results": {"notes": ["Only some starts reach its moments, and DFT often gives such a metal moments that the real one lacks, so this one's may not be real."]}, "run_times": {"relaxation_and_ground_state": ["The learned potential PET-OMat, first guess at the structure, which DFT may not use (6 atoms): 10 s on 4 vCPUs (Intel Xeon).", "r²SCAN single point, 24 runs: from 7 s (6 atoms, 336 k-points, light settings) to 37 s (12 atoms, 168 k-points, spin-polarised, light settings) on 4 vCPUs (AMD EPYC), summing to 7.2 min.", "r²SCAN single point, 5 runs (12 atoms, spin-polarised): from 9 s (168 k-points, light settings) to 20 s (480 k-points) on 16 vCPUs (AMD EPYC), summing to 66 s.", "r²SCAN relaxation, 8 runs: from 12 s (6 atoms, 936 k-points, 6 steps) to 38 s (12 atoms, 480 k-points, spin-polarised, 5 steps) on 16 vCPUs (AMD EPYC), summing to 2.8 min.", "r²SCAN single point with band energies (12 atoms, 480 k-points, bands at 214 k-points, spin-polarised): 30 s on 16 vCPUs (AMD EPYC).", "Together these used 1.7 vCPU-hours."]}}